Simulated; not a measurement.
{"formula": "RbNaZn2P2", "space_group": "P-3m1", "property": "point defect", "of": {"defect": "Ba on Rb's site"}, "method": {"name": "HSE06 supercell at one k-point, with the atoms held where r²SCAN left them after a search in PBEsol, and corrected for its size", "program": "VASP 6.6.1, with our DFT code for the band gap and the permittivities, and pydefect 0.10.1 for the correction"}, "notes": ["Charges from +1 to −3 were calculated, in a supercell of 54 atoms whose images lie 11.9 Å apart. There, at one mean-value k-point, away from Γ, VASP relaxed 18 defect structures with PBEsol, and then, with r²SCAN, the best at each charge that the defect held. A relaxation stops, often at its first step in the second functional, once it is predicted to gain under 4 meV more in the first or 8 meV in the second, and that gain is counted. One that runs out of steps may have up to 50 meV left. The size correction (after Kumagai and Oba) uses a static permittivity of 8.8 to 13.1 by axis.", "Only the nearest neighbours are listed, so longer bonds may be left out.", "The remaining notes are on the crystal's structure and ground state.", "The gap in r²SCAN is typically 20 to 30% too narrow, by our tests."], "caution": "Some of these results are doubtful; see the notes after them.", "structure": {"cell": {"a": 4.046, "c": 9.678}, "sites": [["Rb", "1a", 0, 0, 0], ["Na", "1b", 0, 0, 0.5], ["Zn", "2d", "1/3", "2/3", 0.2854], ["P", "2d", "1/3", "2/3", 0.7206]], "relaxed_in": "r²SCAN", "starting_structure": "a calculated one from the Open Quantum Materials Database"}, "values": {"host_band_gap_eV": 1.61, "stable_charges": [1, 0], "further_charges_may_be_stable": true, "transition_levels": [{"charges": "+1/0", "above_valence_band_eV": null, "below_conduction_band_eV": null}]}, "ground_state": {"method": "r²SCAN", "program": "our DFT code", "energy_above_hull_meV_per_atom": 0, "magnetic_order": "none"}, "notes_on_the_results": {"notes": ["VASP then ran HSE06 on three of the defect's structures and on the perfect cell, with the atoms held. Those are the states that were stable in r²SCAN or might become so, and the hybrid hasn't tested any other charge. The valence-band top is the perfect cell's highest level, moved by r²SCAN's step from its k-point to the true top, and the gap of 1.6 eV is HSE06's by our DFT code.", "A carrier is widely spread in the hybrid. In so small a cell its exchange with itself and the size correction then make its level too deep, so that isn't settled.", "As the Fermi level rises through the gap, the defect's charge goes from +1 to 0. (+1/0) isn't settled, and came out 1.42 eV above the valence-band top and 0.19 eV below the conduction-band bottom. No negative state was found to be stable in the gap (though the crossing (0/−1) lies only 0.18 eV inside the conduction band).", "Counting from the valence-band top, the study from r²SCAN's energies, in the same gap, has (+1/0) at 1.34 eV.", "At a charge of +1, it has 6 P at 3.45 Å, 6 Zn at 3.59 Å and 6 Rb at 4.14 to 4.17 Å, where Rb had 6 P at 3.57 Å, 6 Zn at 3.62 Å and 6 Rb at 4.05 Å. At a charge of 0, with one unpaired electron, it has 6 P at 3.46 to 3.50 Å, 6 Zn at 3.54 to 3.60 Å and 6 Rb at 4.10 to 4.14 Å, where Rb had 6 P at 3.57 Å, 6 Zn at 3.62 Å and 6 Rb at 4.05 Å.", "At a charge of 0 a carrier has a wide orbital, which in so small a cell gains up to 0.11 eV too much by exchange with itself, so it may be bound that much less.", "At a charge of −1 the extra electrons spread widely from each of the search's usual starting structures that settled in PBEsol, whose conduction band lies too low. So four distorted starting structures were relaxed again at a k-point where that band lies 0.35 eV higher. None gave a settled structure with those electrons localised in the gap. A DX centre isn't ruled out."], "on_the_method": {"known_error": "Twenty donors' levels were 0.13 eV from measured ones on average, but the eight deeper than 0.1 eV were 0.3 off and the worst 1.2."}}, "run_times": {"this_property": ["Our DFT code, r²SCAN single point (6 atoms, 72 k-points): 6 s on 4 vCPUs (Intel Xeon).", "Our DFT code, HSE06 single point with band energies (6 atoms, 144 k-points, bands at 4 k-points): 75 s on 16 vCPUs (Intel Xeon).", "Our DFT code, r²SCAN single point with band energies (6 atoms, 144 k-points, bands at 4 k-points): 6 s on 4 vCPUs (Intel Xeon).", "Our DFT code, r²SCAN DFPT Γ-point phonons, permittivity and Born charges with their ground state (6 atoms, 243 k-points, 576-point k-mesh for the density and further k-points of its own for the field's response): 56 s on 16 vCPUs (Intel Xeon).", "pydefect, finite-size charge corrections, 22 runs: 1 to 4 s each on 4 vCPUs, summing to 44 s.", "Its runs, timed or not, include those on the perfect crystal, and the semilocal search for the defect's structures."]}}